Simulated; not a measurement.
{"formula": "Rh4PtZn2Ga", "space_group": "P4/mmm", "property": "orbital make-up of the electronic states", "method": {"name": "r²SCAN, with Löwdin's projections of the states", "program": "our DFT code", "known_error": "In our tests on 61 crystals, our DFT code and VASP agreed within 0.05 eV on a centre and 1 point on a share nine times in ten, but another choice of orbitals often changes a share by 10 to 60% of itself, and typically moves a centre by 0.1 eV, or by 0.3 for an early metal's d and 0.7 for a metal's p."}, "notes": ["Our DFT code projects the states on free atoms' orbitals, made orthogonal by Löwdin's method, and our own script averages over energy, so counts and shares are approximate.", "A shell's centre is the mean energy of the middle 80% of its filled states, over all its element's atoms, and its marks are the means around their 10% and 90% points. Its count includes its share of the bonds, so a formally empty shell has one too.", "In our tests against measurement (in arXiv:1505.05245 and arXiv:2007.11150), r²SCAN put the d states of Zn and Cd 1.6 to 3.2 eV too high.", "Energies are from the Fermi level, and states are counted down to −12 eV, or −17 for Zn 3d, Ga 4s and Ga 4p. A shell may have gaps between its marks, so its centre is a mean and needn't be a level. Weight in a distant band can pull a mark far out, and the centre too.", "Densities of states are of both spins, and are converged to about 5%, except beside narrow peaks and in dips. Those at the Fermi level are averaged over about 0.1 eV, so beside a steep edge they take in its tail.", "The rest of the states lies in shells that aren't named, such as most elements' outer s, or in no orbital, as between the atoms. Most metals' empty p shells aren't projected on, so their neighbours' counts and shares take in part of that weight.", "These states are calculated without spin–orbit coupling, which would split Pt 5d."], "structure": {"cell": {"a": 4.149, "c": 6.399}, "sites": [["Rh", "4i", 0, 0.5, 0.2649], ["Pt", "1a", 0, 0, 0], ["Zn", "1b", 0, 0, 0.5], ["Zn", "1c", 0.5, 0.5, 0], ["Ga", "1d", 0.5, 0.5, 0.5]], "relaxed_in": "r²SCAN", "starting_structure": "a calculated one from the Open Quantum Materials Database"}, "values": {"filled_shells": {"Rh 4d": {"electrons_per_atom": 8.5, "centre_eV": -2.54, "lower_mark_eV": -5.2, "upper_mark_eV": -0.8}, "Pt 5d": {"electrons_per_atom": 8.9, "centre_eV": -3.44, "lower_mark_eV": -5.4, "upper_mark_eV": -0.8}, "Zn 3d": {"electrons_per_atom": 10.0, "centre_eV": -7.17, "lower_mark_eV": -7.4, "upper_mark_eV": -6.2}, "Ga 4s": {"electrons_per_atom": 1.2, "centre_eV": -7.61, "lower_mark_eV": -9.3, "upper_mark_eV": -3.5}, "Ga 4p": {"electrons_per_atom": 2.4, "centre_eV": -4.21, "lower_mark_eV": -7.2, "upper_mark_eV": -1.5}}, "states_at_the_fermi_level_per_eV_per_atom": 0.9, "mean_states_per_eV_per_atom_in_ranges_from_the_fermi_level": {"−1.5 to 0 eV": 1.08, "−0.3 to 0 eV": 0.71, "0 to 0.3 eV": 0.9, "0 to 1.5 eV": 0.44}, "shares_at_the_fermi_level_percent": {"Rh 4d": 69, "Pt 5d": 19, "Ga 4p": 2, "Ga 4s": 1, "Zn 3d": 1, "the rest": 8}, "states_at_the_fermi_level_per_eV_per_atom_of_its_element": {"Rh 4d": 1.24, "Pt 5d": 1.4, "Zn 3d": 0.02, "Ga 4s": 0.093, "Ga 4p": 0.12}}, "ground_state": {"method": "r²SCAN", "program": "our DFT code", "energy_above_hull_meV_per_atom": 107, "magnetic_order": "none"}, "notes_on_the_results": {"notes": ["Within 1.5 eV of the Fermi level the density of states, per eV and atom and averaged over about 0.1 eV, is highest (1.57) at −1.25 eV. Within 1.5 eV of the Fermi level it is lowest (0.25) at +1.30 eV."]}, "run_times": {"this_property": ["Our DFT code, r²SCAN single point with density of states (8 atoms, 486 k-points, 2,816-point k-mesh for the density of states): 26 s on 16 vCPUs (Intel Xeon)."]}}